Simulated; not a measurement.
{"formula": "C4H10Cl3N2O2U", "space_group": "P-1", "property": "electric field gradients and quadrupole couplings", "method": {"name": "r²SCAN+rVV10", "program": "dft", "known_error": "In our tests on 74 crystals, none a known magnet or with a U, 83 quadrupole couplings lay typically 10% from the measured ones, but small ones can be far off, and in four salts with nearly degenerate d orbitals Fe's Mössbauer splittings were mostly 1.6 to 3 times too large."}, "notes": ["The gradients are for atoms at rest. Vzz is the tensor's principal value of largest size. A coupling is the size of eQVzz/h, for the isotope's tabulated quadrupole moment Q (Stone, IAEA, INDC(NDS)-0833, 2021). A site's number counts its element's sites in the structure's order.", "Spin–orbit coupling is left out, which can move the gradients at and beside U. In our tests it moved some heavy elements' by next to nothing, and Bi's in Bi₂Se₃ by over half.", "The gradients are those of the magnetic state, whose order, uneven filling of the orbitals or slight distortion can give a site a gradient or an asymmetry that the structure's symmetry forbids. Where it makes a site's atoms differ, the largest is given. An NQR line leaves out the hyperfine field of that order, which would split it.", "Our tests had no ²H, and no ¹⁴N in a molecule. Where water or a CH₃, NH₃ or NH₄ group turns, a measured coupling is an average, and can be far smaller.", "The remaining notes are on the crystal's structure and ground state.", "A partly filled 5f shell has several states in r²SCAN, and a calculation can end in one that is up to 0.1 eV per atom above the lowest, with another gap and another ranking of the magnetic orders.", "The ground state's moments on uranium are the spins alone, without the orbital moments that spin–orbit coupling brings. The real moments on uranium, and their order, may be quite different, or they may vanish.", "r²SCAN puts the filled 5f levels of uranium too high and the empty ones too low, so the real gap may be much wider than r²SCAN's.", "With spin–orbit coupling a gap in r²SCAN+rVV10 is usually too narrow, so it needn't be nearer the real one than the gap without.", "r²SCAN+rVV10 can choose the wrong magnetic order, or give one to a crystal that really has none."], "caution": "The crystal's structure or ground state is in some doubt; see the notes after the results.", "structure": {"cell": {"a": 6.954, "b": 8.619, "c": 10.305, "alpha": 110.54, "beta": 104.11, "gamma": 92.89}, "sites": [["N", "2i", 0.1465, 0.3073, 0.4594], ["N", "2i", 0.3558, 0.0459, 0.2051], ["H", "2i", 0.0949, 0.3416, 0.2955], ["H", "2i", 0.1307, 0.4896, 0.2431], ["H", "2i", 0.0911, 0.1048, 0.6502], ["H", "2i", 0.2505, 0.0017, 0.5446], ["H", "2i", 0.2654, 0.6776, 0.6721], ["H", "2i", 0.3899, 0.6378, 0.535], ["H", "2i", 0.3514, 0.1828, 0.7041], ["H", "2i", 0.4392, 0.1367, 0.9667], ["H", "2i", 0.4774, 0.3279, 0.0104], ["H", "2i", 0.4792, 0.5725, 0.6828], ["U", "2i", 0.1221, 0.7739, 0.043], ["C", "2i", 0.1802, 0.2262, 0.5281], ["C", "2i", 0.2203, 0.1225, 0.6119], ["C", "2i", 0.4112, 0.6696, 0.6503], ["C", "2i", 0.4604, 0.172, 0.2697], ["O", "2i", 0.0794, 0.3698, 0.2091], ["O", "2i", 0.4526, 0.7682, -0.0072], ["Cl", "2i", 0.1406, 0.9885, 0.8768], ["Cl", "2i", 0.213, 0.4359, 0.9491], ["Cl", "2i", 0.2627, 0.7435, 0.3091]], "relaxed_in": "r²SCAN+rVV10", "starting_structure": "a calculated one from the Open Quantum Materials Database"}, "values": {"sites": {"N1": {"Vzz_1e21_V_per_m2": -6.75, "asymmetry": 0.03, "isotope": "14N", "quadrupole_coupling_size_MHz": 3.34, "highest_NQR_line_MHz": 2.53}, "N2": {"Vzz_1e21_V_per_m2": -5.84, "asymmetry": 0.05, "isotope": "14N", "quadrupole_coupling_size_MHz": 2.89, "highest_NQR_line_MHz": 2.2}, "H1": {"Vzz_1e21_V_per_m2": 3.21, "asymmetry": 0.13, "isotope": "2H", "quadrupole_coupling_size_MHz": 0.221, "highest_NQR_line_MHz": 0.173}, "H2": {"Vzz_1e21_V_per_m2": 3.46, "asymmetry": 0.14, "isotope": "2H", "quadrupole_coupling_size_MHz": 0.239, "highest_NQR_line_MHz": 0.188}, "H3": {"Vzz_1e21_V_per_m2": 2.76, "asymmetry": 0.02, "isotope": "2H", "quadrupole_coupling_size_MHz": 0.19, "highest_NQR_line_MHz": 0.144}, "H4": {"Vzz_1e21_V_per_m2": 2.66, "asymmetry": 0.04, "isotope": "2H", "quadrupole_coupling_size_MHz": 0.184, "highest_NQR_line_MHz": 0.14}, "H5": {"Vzz_1e21_V_per_m2": 2.75, "asymmetry": 0.04, "isotope": "2H", "quadrupole_coupling_size_MHz": 0.19, "highest_NQR_line_MHz": 0.144}, "H6": {"Vzz_1e21_V_per_m2": 2.73, "asymmetry": 0.04, "isotope": "2H", "quadrupole_coupling_size_MHz": 0.189, "highest_NQR_line_MHz": 0.143}, "H7": {"Vzz_1e21_V_per_m2": 2.77, "asymmetry": 0.05, "isotope": "2H", "quadrupole_coupling_size_MHz": 0.191, "highest_NQR_line_MHz": 0.146}, "H8": {"Vzz_1e21_V_per_m2": 3.63, "asymmetry": 0.13, "isotope": "2H", "quadrupole_coupling_size_MHz": 0.251, "highest_NQR_line_MHz": 0.196}, "H9": {"Vzz_1e21_V_per_m2": 3.7, "asymmetry": 0.12, "isotope": "2H", "quadrupole_coupling_size_MHz": 0.256, "highest_NQR_line_MHz": 0.2}, "H10": {"Vzz_1e21_V_per_m2": 2.74, "asymmetry": 0.03, "isotope": "2H", "quadrupole_coupling_size_MHz": 0.19, "highest_NQR_line_MHz": 0.144}, "U": {"Vzz_1e21_V_per_m2": null}, "C1": {"Vzz_1e21_V_per_m2": -4.25, "asymmetry": 0.01}, "C2": {"Vzz_1e21_V_per_m2": 2.23, "asymmetry": 0.01}, "C3": {"Vzz_1e21_V_per_m2": 2.16, "asymmetry": 0.09}, "C4": {"Vzz_1e21_V_per_m2": -4.1, "asymmetry": 0.03}, "O1": {"Vzz_1e21_V_per_m2": -13.3, "asymmetry": 0.71, "isotope": "17O", "quadrupole_coupling_size_MHz": 8.21, "highest_NQR_line_MHz": 2.28}, "O2": {"Vzz_1e21_V_per_m2": -13.8, "asymmetry": 0.72, "isotope": "17O", "quadrupole_coupling_size_MHz": 8.55, "highest_NQR_line_MHz": 2.37}, "Cl1": {"Vzz_1e21_V_per_m2": -3.31, "asymmetry": 0.58, "Vzz_axis": "at 44° to the line to its nearest atom, an H", "isotope": "35Cl", "quadrupole_coupling_size_MHz": 6.53, "highest_NQR_line_MHz": 3.44}, "Cl2": {"Vzz_1e21_V_per_m2": -4.71, "asymmetry": 0.26, "Vzz_axis": "at 67° to the line to its nearest atom, an H", "isotope": "35Cl", "quadrupole_coupling_size_MHz": 9.31, "highest_NQR_line_MHz": 4.7}, "Cl3": {"Vzz_1e21_V_per_m2": 3.03, "asymmetry": 0.65, "Vzz_axis": "at 70° to the line to its nearest atom, an H", "isotope": "35Cl", "quadrupole_coupling_size_MHz": 5.98, "highest_NQR_line_MHz": 3.2}}}, "ground_state": {"method": "r²SCAN+rVV10", "program": "dft", "energy_above_hull_meV_per_atom": 238, "magnetic_order": "antiferromagnetic"}, "notes_on_the_results": {"notes": ["In 10²¹ V/m², Vzz comes out as −20.7 (asymmetry 0.22) at U. That isn't given as a value, since the f shell may be partly filled, and this calculation can't be relied on for which of its orbitals are filled.", "By Löwdin's projections, Cl1's p orbital along the axis of Vzz holds 1.87 electrons, and the two across it 1.80 each on average; Cl2's p orbital along the axis of Vzz holds 1.90 electrons, and the two across it 1.79 each on average; Cl3's p orbital along the axis of Vzz holds 1.80 electrons, and the two across it 1.88 each on average. These counts move charge from anions to cations, so they compare only between sites with like neighbours, and to about 0.03 electron. In our tests an imbalance of under 0.2 electron followed the gradient poorly.", "The remaining notes are on the crystal's structure and ground state.", "The ground state's band edges weren't searched for again with spin–orbit coupling, so its gap with that may be too wide."]}, "run_times": {"this_property": ["r²SCAN+rVV10 single point with electric field gradients (88 atoms, 48 k-points, spin-polarised): 4.9 min on 16 vCPUs (AMD EPYC).", "r²SCAN+rVV10 single point (88 atoms, 48 k-points, spin-polarised): 7.6 min on 16 vCPUs (AMD EPYC).", "Together these used 3.3 vCPU-hours."]}}